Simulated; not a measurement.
{"subject": "Diffusion of one Ir adatom on Mo(110) under 1.5% of biaxial compression", "series": ["Adatoms on Mo(110) under 1.5% of biaxial compression, in which the adatom changes", "Ir adatoms on Mo(110), under strain, in which the biaxial strain changes"], "substrate": "The cell has Mo₆₄ and one adatom, in 10.73 × 10.73 Å at 109°, and is 22.2 Å high. It was cut from the bcc crystal (a = 3.143 Å in r²SCAN+rVV10), with close-packed rows along x, and its lowest 32 atoms are held. The clean slab was relaxed in each semilocal method, also from one random shake, which found nothing lower by over 0.02 eV. No other reconstruction was tried, whatever the real face does.", "method": {"r²SCAN+rVV10": "Plane-wave PAW in the DFT code, with a cutoff of 570 eV (the middle of a smooth one), 3 × 3 k-points centred on Γ, Gaussian smearing of 0.15 eV extrapolated to zero, and a dipole correction. Sites and saddles were run without spin, unless a test of each found a lower magnetic state. Each site and saddle is converged to 0.03 eV/Å on DFT's own forces, and each saddle's DFT curvature along its path is negative or nearly zero, unless a doubt says otherwise. Forces had an SCF tolerance of 1e-6 eV an atom, which is looser than the default. Each energy had the default, and the program's search for lower electronic states.", "PBEsol": "Converged in the same way at its own lattice constant (-0.4%), with a cutoff of 420 eV. Its points began at r²SCAN+rVV10's, and it had no search of its own for other sites or paths.", "RPBE": "Converged in the same way at its own lattice constant (+1.0%), with a cutoff of 420 eV. Its points began at r²SCAN+rVV10's, and it had no search of its own for other sites or paths.", "search": "The learned potential PET-MAD-S v1.6.0 and then PET-OMAD-S v1.0.0, corrected to this case's 9 r²SCAN+rVV10 points, proposed the structures. From 6 unlike places it found 1 site and traced 2 paths between sites, and 2 exchanges with one surface atom, of which DFT followed the lowest if it came within about 0.6 eV of the hops. Every energy here is DFT's, but which sites a saddle joins, and the stability of each point in other directions, rest on that corrected potential. An exchange that DFT didn't follow can still end far below the adatom's lowest site.", "left_out": "The energies have no zero-point or thermal part, and no spin–orbit coupling. The cell is neutral, and the surface has no defects but those named."}, "known_errors": ["No measurement on a strained, capped, alloyed or partly covered metal was compared. Against 87 measured barriers on flat faces, mostly of metals, r²SCAN+rVV10's median error is 26% (0.08 eV), more often too high than too low, which misses our mark of 20%. Between cases that share an adatom or a substrate and differ by over 0.1 eV, it has the right order in 169 of 186 pairs, with a mean error of 47% of the mean difference. The measurements have errors too, and those of different laboratories sometimes differ severalfold. On the 67 that all three have, the median errors are 25% in r²SCAN+rVV10, 26% in PBEsol and 19% in RPBE.", "Against 26 measured adsorption energies of metal atoms, nearly all on metals, r²SCAN+rVV10's median error is 26% (0.53 eV; always guessing the measured median gives 15%), and it binds too strongly in 21. That misses our mark of 10%.", "A harder search from other starts, begun on another potential, was made for 24 random cases of this sort. It changed none of 31 barriers by over 0.03 eV, and 2 more had a value in only one of the searches. Rearranged structures are only met by chance, and it met one over 0.1 eV below the usual search's lowest in 1 of those cases. In one its lowest site was 1.6 eV (20%) higher.", "In 15 random cases on flat metals, two more layers with a finer k-mesh and more vacuum changed barriers by a mean of 0.01 eV (2% of their mean size) and at most 0.03 eV, and adsorption energies by a mean of 0.04 eV (1% or less of their mean size) and at most 0.14 eV. In 1 case the larger cell gave no barrier. In one more the two cells' lowest sites were unlike structures, 2.8 eV apart.", "In 11 random cases on flat metals, a wider cell changed barriers by a mean of 0.01 eV (3% of their mean size) and at most 0.07 eV, and adsorption energies by a mean of 0.04 eV (1% of their mean size) and at most 0.11 eV. In one more the two cells' lowest sites were unlike structures, 1.1 eV apart."], "meanings": "An adsorption energy is from the clean slab and the free atom, and is negative where the atom binds. A barrier for hopping is the highest saddle on the lowest route that was found from the adatom's lowest site to a copy of it, less that site's energy. A structure counts as rearranged, and not as a site, if an atom of the slab has left its place, or if the adatom lies over 2 Å below where it would touch the slab from above (by covalent radii).", "energies_eV": {"barrier for hopping, in the easiest direction": {"r²SCAN+rVV10": 0.815, "PBEsol": 0.83, "RPBE": 0.745}, "adsorption energy": {"r²SCAN+rVV10": -7.414, "PBEsol": -8.133, "RPBE": -6.682}}, "agreement_between_methods": ["The barrier for hopping spans 0.085 eV among these 3 methods, or 11% of their mean size.", "The adsorption energy spans 1.451 eV among these 3 methods, or 20% of their mean size.", "They agree on the sign of each energy that more than one of them gives."], "rates_per_second": {"about": "At 25, 100, 250 and 400 °C, for crossing one copy of that saddle from the site that its barrier counts from, by transition-state theory with no tunnelling or recrossing. Every method takes r²SCAN+rVV10's prefactors, which treat the adatom alone, on a held slab, as a quantum harmonic oscillator. The prefactors haven't been checked against measurements, and an error of 0.1 eV in a barrier changes a rate 49-fold at 25 °C and 5.6-fold at 400 °C.", "hopping, in the easiest direction": {"prefactor": "1.3e12, 1.3e12, 1.3e12, 1.3e12 (from vibrations of 1.4, 2.8 and 5.1 THz at the site, and 2.8 and 5.1 THz across the saddle)", "r²SCAN+rVV10": "2.2e-2, 1.3e1, 1.9e4, 1.1e6", "PBEsol": "1.2e-2, 8.2e0, 1.3e4, 8.1e5", "RPBE": "3.4e-1, 1.2e2, 8.8e4, 3.5e6", "fastest_over_slowest": "27, 14, 6.6, 4.3"}}, "routes_in_r²SCAN+rVV10": {"barrier for hopping, in the easiest direction": "Routes of this height span the whole plane. On the corrected potential one of them has 1 move, of 2.7 Å, and advances by (2.7, 0.0) Å."}, "sites_and_saddles_in_r²SCAN+rVV10": {"lowest site": {"place": "a long bridge (the lattice's own site)", "nearest_neighbours_A": "2 Mo at 2.42, 2 Mo at 2.80", "height_over_the_clean_slab's_outermost_atom_A": 1.83, "most_displaced_atom_of_the_slab": "Mo, by 0.10 Å", "adatom's_Bader_charge_e": -0.85, "adatom's_Hirshfeld_moment_muB": 0.0, "change_in_the_work_function_eV": -0.21, "atoms_around_the_adatom_A": "Ir 0.00 0.00 0.00; Mo 0.94 1.33 -1.79; Mo -0.94 -1.33 -1.79; Mo 1.77 -1.25 -1.76; Mo -1.77 1.25 -1.76; Mo 0.00 0.00 -3.98"}, "saddle of the hop": {"energy_over_the_lowest_site_eV": 0.815, "place": "a short bridge", "nearest_neighbours_A": "2 Mo at 2.37", "height_over_the_clean_slab's_outermost_atom_A": 1.86, "most_displaced_atom_of_the_slab": "Mo, by 0.13 Å", "adatom's_Bader_charge_e": -0.82, "adatom's_Hirshfeld_moment_muB": 0.0, "change_in_the_work_function_eV": -0.15, "adatom's_rough_share_of_the_motion_along_the_path": 0.94, "atoms_around_the_adatom_A": "Ir 0.00 0.00 0.00; Mo 0.49 -1.38 -1.86; Mo -0.49 1.38 -1.86; Mo 2.21 1.24 -1.79; Mo -2.21 -1.24 -1.79; Mo 3.14 -1.28 -1.83; Mo -3.14 1.28 -1.83"}}, "clean_surface": {"work_function_eV": {"r²SCAN+rVV10": 4.82, "PBEsol": 4.78, "RPBE": 4.5}, "top_layer's_d_band_centre_from_the_Fermi_level_eV": {"r²SCAN+rVV10": {"Mo": -0.24}}}, "free_atom": {"moment_muB": {"r²SCAN+rVV10": 3.0, "PBEsol": 3.0, "RPBE": 3.0}}, "run_times": ["r²SCAN+rVV10 relaxation of a bulk metal in the DFT code (1 atoms): 9 s on 8 vCPUs (AMD EPYC).", "r²SCAN+rVV10 relaxation of a clean slab (64 atoms): 350 s on 16 vCPUs (AMD EPYC).", "search for sites and paths on the learned potential PET-MAD-S v1.6.0 (65 atoms): 150 s on 8 vCPUs (Intel Xeon).", "r²SCAN+rVV10 single points that steer the search in the DFT code, 2 runs (65 atoms): 262 to 491 s each on 16 vCPUs (AMD EPYC, Intel Xeon).", "search for sites and paths on the learned potential PET-OMAD-S v1.0.0, corrected to the DFT points so far, 2 runs (65 atoms): 212 to 246 s each on 8 vCPUs (AMD EPYC).", "r²SCAN+rVV10 points that settle a minimum, and its search for lower states, in the DFT code (65 atoms): 1,132 s on 16 vCPUs (AMD EPYC 9755).", "r²SCAN+rVV10 points that settle a saddle, and its search for lower states, in the DFT code (65 atoms): 691 s on 16 vCPUs (AMD EPYC).", "r²SCAN+rVV10 single point of a clean slab, with the search for lower states, in the DFT code (64 atoms): 1,413 s on 16 vCPUs (Intel Xeon Platinum 8488C).", "r²SCAN+rVV10 states of a free atom in the DFT code (1 atoms): 242 s on 8 vCPUs (AMD EPYC).", "r²SCAN+rVV10 single points for the adatom's vibrations in the DFT code, 2 runs (65 atoms): 584 to 641 s each on 16 vCPUs (Intel Xeon).", "PBEsol relaxation of a bulk metal in the DFT code (1 atoms): 7 s on 8 vCPUs (AMD EPYC).", "PBEsol relaxation of a clean slab, 2 runs (64 atoms): 42 to 291 s each on 16 vCPUs (AMD EPYC, Intel Xeon).", "PBEsol single point of a clean slab, with the search for lower states, in the DFT code (64 atoms): 286 s on 16 vCPUs (AMD EPYC).", "PBEsol states of a free atom in the DFT code (1 atoms): 30 s on 8 vCPUs (AMD EPYC).", "PBEsol points that settle a minimum, and its search for lower states, in the DFT code (65 atoms): 391 s on 16 vCPUs (AMD EPYC 9755).", "PBEsol points that settle a saddle, and its search for lower states, in the DFT code (65 atoms): 223 s on 16 vCPUs (AMD EPYC).", "RPBE relaxation of a bulk metal in the DFT code (1 atoms): 7 s on 8 vCPUs (AMD EPYC).", "RPBE relaxation of a clean slab, 2 runs (64 atoms): 47 to 300 s each on 16 vCPUs (AMD EPYC, Intel Xeon).", "RPBE single point of a clean slab, with the search for lower states, in the DFT code (64 atoms): 349 s on 16 vCPUs (AMD EPYC).", "RPBE states of a free atom in the DFT code (1 atoms): 49 s on 8 vCPUs (AMD EPYC).", "RPBE points that settle a minimum, and its search for lower states, in the DFT code (65 atoms): 488 s on 16 vCPUs (AMD EPYC 9755).", "RPBE points that settle a saddle, and its search for lower states, in the DFT code (65 atoms): 293 s on 16 vCPUs (AMD EPYC)."]}